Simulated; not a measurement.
{"formula": "MgCr2O4", "space_group": "Fd-3m", "property": "altermagnetism and spin splitting", "method": {"name": "r²SCAN+U (U = 1 eV on Cr)", "program": "dft", "known_error": "Its classing of a given order agreed with a second analysis for all 137 antiferromagnets in our tests, so it is as sure as the calculated order and structure."}, "notes": ["These values belong to the calculated collinear order, which may well not be the real one, and another order would have others.", "The remaining notes are on the crystal's structure and ground state.", "In our tests on oxides, the gap in r²SCAN with a U missed measured ones by 0.5 eV on average, and was about as often too wide as too narrow.", "r²SCAN+U can choose the wrong magnetic order, or give one to a crystal that really has none."], "caution": "The crystal's structure or ground state is in some doubt; see the notes after the results.", "structure": {"origin_choice": 2, "cell": {"a": 8.346}, "sites": [["Mg", "8a", 0.125, 0.125, 0.125], ["Cr", "16d", 0.5, 0.5, 0.5], ["O", "32e", 0.261, 0.261, 0.261]], "relaxed_in": "r²SCAN+U (U = 1 eV on Cr)", "starting_structure": "a measured one from the Crystallography Open Database"}, "values": {"is_altermagnet": false, "largest_spin_moment_within_a_sphere_μB": 2.44, "best_other_order_less_best_altermagnet_meV_per_magnetic_atom": -1.7}, "measured": ["Measured: ordered moment 2.63 μB (for Cr, 4.2 K)."], "ground_state": {"method": "r²SCAN+U", "program": "dft", "energy_above_hull_meV_per_atom": 0, "magnetic_order": "antiferromagnetic"}, "notes_on_the_results": {"notes": ["In the calculated order, spins are opposed in 2/3 of the Cr–Cr pairs at 2.95 Å. The real crystal's pattern can be another.", "It isn't an altermagnet, since a translation takes one spin's atoms to the other's, which makes the two spins' bands the same at every k-point. Of the orders that were searched, the best altermagnet lies 1.7 meV per Cr higher. That compares the best order of each sort on the structure and k-points of the search's rougher runs, and so leaves out what each gains by relaxing.", "The remaining notes are on the crystal's structure and ground state.", "In its magnetic order, a distortion strains the crystal by up to 0.3% and shifts atoms by up to 0.01 Å, which is averaged out in the structure that is given."]}}